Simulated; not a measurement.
{"material": "amorphous P₀.₉Y₀.₁O₂.₄ on GaN", "family": "amorphous insulators on GaN and silicon carbide", "design": {"channel": "GaN", "host": "P", "guest": "Y", "share": 0.1, "nitrogen": 0}, "what": "one periodic stack of amorphous P₀.₉Y₀.₁O₂.₄ and GaN(0001), with two interfaces", "formula": "Ga120Y3H18N120O86P29", "method": "Quenched from the melt with the learned potential PET-MAD, and partly relaxed in r²SCAN with the channel's inner planes held. The barriers use this stack's line-up, HSE06 edges for the channel, and dielectric-dependent PBE0 edges for the vibrating glass. The channel is two mirrored halves, whose backs are capped with hydrogen and face each other across a gap.", "check_against_measurements": {"summary": "Barriers for holes were compared with 18 photoemission values from three groups, mostly of simple oxides on GaN. A change of insulator within one group's values was 0.63 eV off, against 1.03 eV for predicting no change, but among the metal oxides alone it was hardly better than predicting no change. Barriers for electrons failed the same check (1.6 eV off, no better than no change), and oxynitrides, the interface's own dipole and the other properties are unchecked.", "properties": {"barrier for holes": {"bar": "missed, with an error in a change of 0.63 eV, where 0.5 was allowed and predicting no change gives 1.03", "least_change_taken_as_resolved": "0.65 eV"}}, "failed": {"barrier for electrons": "an error in a change of 1.63 eV, against a bar of 0.50 and 1.60 for predicting no change"}}, "known_limit": "Against 12 measured cases on GaN and SiC, ten of this method's conduction edges were within about 0.8 eV, as often high as low. MgO's was about 3 eV too low, and that of an oxide of Al and Ti 1.5 eV too high. So a change in the barrier for electrons between insulators was no better than predicting none.", "caveats": ["By our own rule, a cell is partly crystallised if its cations' strongest Bragg peak is over half a perfect crystal's. Glassy ones have 0.15 to 0.4 of it, and some lie between.", "The hybrid's gaps of these glasses can miss those of real films by about 2 eV either way. Silica's is 9.9 eV against a measured 8.9 (Afanas'ev and Stesmans, 2000), and MgO's barriers on GaN are 2.3 eV for holes and 0.1 for electrons, against a measured 1.2 and 2.8 (Supardan and colleagues, 2019)."], "quench_ps": 13.8, "partly_crystallised": false, "strongest_bragg_peak_of_the_cations": 0.244, "barriers_ev": {"electrons": 5.985, "holes": -0.099}, "r2scan_gap_at_one_k_point_ev": 0.587, "largest_force_left_ev_angstrom": 0.109, "structure_from_learned_potential": {"lattice_angstrom": [[9.567, 5.524, 0.0], [-9.567, 5.524, 0.0], [0.0, 0.0, 48.256]], "sites_fractional": [["Ga", 0.0045, 0.5031, 0.5815], ["Ga", 0.1686, 0.8313, 0.5807], ["Ga", 0.0079, 0.0049, 0.583], ["Ga", 0.1705, 0.333, 0.5812], ["Ga", 0.3335, 0.6668, 0.5806], ["Ga", 0.3366, 0.1679, 0.579], ["Ga", 0.5041, 0.5023, 0.5807], ["Ga", 0.6689, 0.8304, 0.5819], ["Ga", 0.5018, 0.0005, 0.5794], ["Ga", 0.6682, 0.3329, 0.5794], ["Ga", 0.8331, 0.667, 0.581], ["Ga", 0.8318, 0.1667, 0.5814], ["N", 0.1682, 0.6665, 0.5664], ["N", 0.3339, 0.999, 0.5679], ["N", 0.1684, 0.1673, 0.5668], ["N", 0.3354, 0.5005, 0.5686], ["N", 0.503, 0.8329, 0.5688], ["N", 0.5028, 0.3355, 0.5676], ["N", 0.6689, 0.6675, 0.5665], ["N", 0.8373, 0.0006, 0.5703], ["N", 0.6685, 0.1663, 0.5661], ["N", 0.8367, 0.5012, 0.5687], ["N", 0.0021, 0.8356, 0.5695], ["N", 0.0017, 0.3332, 0.5696], ["Ga", 0.1668, 0.6665, 0.5269], ["Ga", 0.3332, 0.9995, 0.5272], ["Ga", 0.1662, 0.1665, 0.5271], ["Ga", 0.3337, 0.5, 0.5277], ["Ga", 0.5007, 0.8329, 0.5277], ["Ga", 0.5005, 0.3341, 0.5271], ["Ga", 0.6669, 0.6669, 0.527], ["Ga", 0.834, 0.9999, 0.5284], ["Ga", 0.6672, 0.1666, 0.5266], ["Ga", 0.8343, 0.5006, 0.5277], ["Ga", 0.0002, 0.834, 0.5281], ["Ga", 0.0002, 0.3334, 0.5281], ["N", 0.0, 0.5, 0.5143], ["N", 0.1667, 0.8333, 0.5143], ["N", 0.0, 0.0, 0.5143], ["N", 0.1667, 0.3333, 0.5143], ["N", 0.3333, 0.6667, 0.5143], ["N", 0.3333, 0.1667, 0.5143], ["N", 0.5, 0.5, 0.5143], ["N", 0.6667, 0.8333, 0.5143], ["N", 0.5, 0.0, 0.5143], ["N", 0.6667, 0.3333, 0.5143], ["N", 0.8333, 0.6667, 0.5143], ["N", 0.8333, 0.1667, 0.5143], ["Ga", 0.0, 0.5, 0.4738], ["Ga", 0.1667, 0.8333, 0.4738], ["Ga", 0.0, 0.0, 0.4738], ["Ga", 0.1667, 0.3333, 0.4738], ["Ga", 0.3333, 0.6667, 0.4738], ["Ga", 0.3333, 0.1667, 0.4738], ["Ga", 0.5, 0.5, 0.4738], ["Ga", 0.6667, 0.8333, 0.4738], ["Ga", 0.5, 0.0, 0.4738], ["Ga", 0.6667, 0.3333, 0.4738], ["Ga", 0.8333, 0.6667, 0.4738], ["Ga", 0.8333, 0.1667, 0.4738], ["N", 0.1667, 0.6667, 0.4605], ["N", 0.3333, 1.0, 0.4605], ["N", 0.1667, 0.1667, 0.4605], ["N", 0.3333, 0.5, 0.4605], ["N", 0.5, 0.8333, 0.4605], ["N", 0.5, 0.3333, 0.4605], ["N", 0.6667, 0.6667, 0.4605], ["N", 0.8333, 1.0, 0.4605], ["N", 0.6667, 0.1667, 0.4605], ["N", 0.8333, 0.5, 0.4605], ["N", 0.0, 0.8333, 0.4605], ["N", 1.0, 0.3333, 0.4605], ["Ga", 0.1667, 0.6667, 0.42], ["Ga", 0.3333, 1.0, 0.42], ["Ga", 0.1667, 0.1667, 0.42], ["Ga", 0.3333, 0.5, 0.42], ["Ga", 0.5, 0.8333, 0.42], ["Ga", 0.5, 0.3333, 0.42], ["Ga", 0.6667, 0.6667, 0.42], ["Ga", 0.8333, 1.0, 0.42], ["Ga", 0.6667, 0.1667, 0.42], ["Ga", 0.8333, 0.5, 0.42], ["Ga", 0.0, 0.8333, 0.42], ["Ga", 1.0, 0.3333, 0.42], ["N", 0.0, 0.5, 0.4067], ["N", 0.1667, 0.8333, 0.4067], ["N", 0.0, 0.0, 0.4067], ["N", 0.1667, 0.3333, 0.4067], ["N", 0.3333, 0.6667, 0.4067], ["N", 0.3333, 0.1667, 0.4067], ["N", 0.5, 0.5, 0.4067], ["N", 0.6667, 0.8333, 0.4067], ["N", 0.5, 0.0, 0.4067], ["N", 0.6667, 0.3333, 0.4067], ["N", 0.8333, 0.6667, 0.4067], ["N", 0.8333, 0.1667, 0.4067], ["Ga", 0.0, 0.5, 0.3661], ["Ga", 0.1667, 0.8333, 0.3661], ["Ga", 0.0, 0.0, 0.3661], ["Ga", 0.1667, 0.3333, 0.3661], ["Ga", 0.3333, 0.6667, 0.3661], ["Ga", 0.3333, 0.1667, 0.3661], ["Ga", 0.5, 0.5, 0.3661], ["Ga", 0.6667, 0.8333, 0.3661], ["Ga", 0.5, 0.0, 0.3661], ["Ga", 0.6667, 0.3333, 0.3661], ["Ga", 0.8333, 0.6667, 0.3661], ["Ga", 0.8333, 0.1667, 0.3661], ["N", 0.1667, 0.6667, 0.3529], ["N", 0.3333, 1.0, 0.3529], ["N", 0.1667, 0.1667, 0.3529], ["N", 0.3333, 0.5, 0.3529], ["N", 0.5, 0.8333, 0.3529], ["N", 0.5, 0.3333, 0.3529], ["N", 0.6667, 0.6667, 0.3529], ["N", 0.8333, 1.0, 0.3529], ["N", 0.6667, 0.1667, 0.3529], ["N", 0.8333, 0.5, 0.3529], ["N", 0.0, 0.8333, 0.3529], ["N", 1.0, 0.3333, 0.3529], ["H", 0.3333, 1.0, 0.3317], ["H", 0.1667, 0.1667, 0.3317], ["H", 0.3333, 0.5, 0.3317], ["H", 0.5, 0.8333, 0.3317], ["H", 0.6667, 0.6667, 0.3317], ["H", 0.6667, 0.1667, 0.3317], ["H", 0.8333, 0.5, 0.3317], ["H", 0.0, 0.8333, 0.3317], ["H", 1.0, 0.3333, 0.3317], ["Ga", 0.0029, 0.4996, 0.0004], ["Ga", 0.1647, 0.829, 0.0011], ["Ga", 0.9988, 0.997, 0.0012], ["Ga", 0.1677, 0.3323, 0.0016], ["Ga", 0.3436, 0.6673, 0.9993], ["Ga", 0.3294, 0.1673, 0.9997], ["Ga", 0.5054, 0.4977, 0.0001], ["Ga", 0.6674, 0.8357, 0.0012], ["Ga", 0.496, 0.9959, 0.0013], ["Ga", 0.6692, 0.3325, 0.0022], ["Ga", 0.8357, 0.6666, 0.0002], ["Ga", 0.8334, 0.1688, 0.0004], ["N", 0.1732, 0.6635, 0.0127], ["N", 0.3291, 0.0004, 0.0128], ["N", 0.1641, 0.164, 0.014], ["N", 0.3385, 0.4976, 0.0129], ["N", 0.5007, 0.8344, 0.0146], ["N", 0.4996, 0.3285, 0.0135], ["N", 0.668, 0.6669, 0.013], ["N", 0.8344, 0.003, 0.0131], ["N", 0.6632, 0.1635, 0.0134], ["N", 0.836, 0.5004, 0.0139], ["N", 0.9982, 0.8305, 0.0141], ["N", 0.0018, 0.3326, 0.0138], ["Ga", 0.1681, 0.6659, 0.0535], ["Ga", 0.3325, 0.0003, 0.0537], ["Ga", 0.1664, 0.1661, 0.0542], ["Ga", 0.3344, 0.5003, 0.0537], ["Ga", 0.4997, 0.8331, 0.0544], ["Ga", 0.4995, 0.3325, 0.0541], ["Ga", 0.6669, 0.6667, 0.0537], ["Ga", 0.8336, 0.0006, 0.0538], ["Ga", 0.6661, 0.1659, 0.0542], ["Ga", 0.8343, 0.5007, 0.0542], ["Ga", 0.9995, 0.8327, 0.0542], ["Ga", 0.0003, 0.3332, 0.0541], ["N", 0.0, 0.5, 0.0671], ["N", 0.1667, 0.8333, 0.0671], ["N", 0.0, 0.0, 0.0671], ["N", 0.1667, 0.3333, 0.0671], ["N", 0.3333, 0.6667, 0.0671], ["N", 0.3333, 0.1667, 0.0671], ["N", 0.5, 0.5, 0.0671], ["N", 0.6667, 0.8333, 0.0671], ["N", 0.5, 0.0, 0.0671], ["N", 0.6667, 0.3333, 0.0671], ["N", 0.8333, 0.6667, 0.0671], ["N", 0.8333, 0.1667, 0.0671], ["Ga", 0.0, 0.5, 0.1076], ["Ga", 0.1667, 0.8333, 0.1076], ["Ga", 0.0, 0.0, 0.1076], ["Ga", 0.1667, 0.3333, 0.1076], ["Ga", 0.3333, 0.6667, 0.1076], ["Ga", 0.3333, 0.1667, 0.1076], ["Ga", 0.5, 0.5, 0.1076], ["Ga", 0.6667, 0.8333, 0.1076], ["Ga", 0.5, 0.0, 0.1076], ["Ga", 0.6667, 0.3333, 0.1076], ["Ga", 0.8333, 0.6667, 0.1076], ["Ga", 0.8333, 0.1667, 0.1076], ["N", 0.1667, 0.6667, 0.1209], ["N", 0.3333, 1.0, 0.1209], ["N", 0.1667, 0.1667, 0.1209], ["N", 0.3333, 0.5, 0.1209], ["N", 0.5, 0.8333, 0.1209], ["N", 0.5, 0.3333, 0.1209], ["N", 0.6667, 0.6667, 0.1209], ["N", 0.8333, 1.0, 0.1209], ["N", 0.6667, 0.1667, 0.1209], ["N", 0.8333, 0.5, 0.1209], ["N", 0.0, 0.8333, 0.1209], ["N", 1.0, 0.3333, 0.1209], ["Ga", 0.1667, 0.6667, 0.1615], ["Ga", 0.3333, 1.0, 0.1615], ["Ga", 0.1667, 0.1667, 0.1615], ["Ga", 0.3333, 0.5, 0.1615], ["Ga", 0.5, 0.8333, 0.1615], ["Ga", 0.5, 0.3333, 0.1615], ["Ga", 0.6667, 0.6667, 0.1615], ["Ga", 0.8333, 1.0, 0.1615], ["Ga", 0.6667, 0.1667, 0.1615], ["Ga", 0.8333, 0.5, 0.1615], ["Ga", 0.0, 0.8333, 0.1615], ["Ga", 1.0, 0.3333, 0.1615], ["N", 0.0, 0.5, 0.1747], ["N", 0.1667, 0.8333, 0.1747], ["N", 0.0, 0.0, 0.1747], ["N", 0.1667, 0.3333, 0.1747], ["N", 0.3333, 0.6667, 0.1747], ["N", 0.3333, 0.1667, 0.1747], ["N", 0.5, 0.5, 0.1747], ["N", 0.6667, 0.8333, 0.1747], ["N", 0.5, 0.0, 0.1747], ["N", 0.6667, 0.3333, 0.1747], ["N", 0.8333, 0.6667, 0.1747], ["N", 0.8333, 0.1667, 0.1747], ["Ga", 0.0, 0.5, 0.2153], ["Ga", 0.1667, 0.8333, 0.2153], ["Ga", 0.0, 0.0, 0.2153], ["Ga", 0.1667, 0.3333, 0.2153], ["Ga", 0.3333, 0.6667, 0.2153], ["Ga", 0.3333, 0.1667, 0.2153], ["Ga", 0.5, 0.5, 0.2153], ["Ga", 0.6667, 0.8333, 0.2153], ["Ga", 0.5, 0.0, 0.2153], ["Ga", 0.6667, 0.3333, 0.2153], ["Ga", 0.8333, 0.6667, 0.2153], ["Ga", 0.8333, 0.1667, 0.2153], ["N", 0.1667, 0.6667, 0.2285], ["N", 0.3333, 1.0, 0.2285], ["N", 0.1667, 0.1667, 0.2285], ["N", 0.3333, 0.5, 0.2285], ["N", 0.5, 0.8333, 0.2285], ["N", 0.5, 0.3333, 0.2285], ["N", 0.6667, 0.6667, 0.2285], ["N", 0.8333, 1.0, 0.2285], ["N", 0.6667, 0.1667, 0.2285], ["N", 0.8333, 0.5, 0.2285], ["N", 0.0, 0.8333, 0.2285], ["N", 1.0, 0.3333, 0.2285], ["H", 0.3333, 1.0, 0.2497], ["H", 0.1667, 0.1667, 0.2497], ["H", 0.3333, 0.5, 0.2497], ["H", 0.5, 0.8333, 0.2497], ["H", 0.6667, 0.6667, 0.2497], ["H", 0.6667, 0.1667, 0.2497], ["H", 0.8333, 0.5, 0.2497], ["H", 0.0, 0.8333, 0.2497], ["H", 1.0, 0.3333, 0.2497], ["O", 0.0995, 0.4964, 0.6985], ["Y", 0.4189, 0.0725, 0.8716], ["O", 0.6017, 0.1953, 0.7076], ["O", 0.0397, 0.537, 0.6194], ["O", 0.7072, 0.3658, 0.9613], ["O", 0.4712, 0.0512, 0.9154], ["O", 0.6472, 0.1646, 0.6593], ["P", 0.8533, 0.3395, 0.9481], ["O", 0.3718, 0.2953, 0.7034], ["P", 0.2949, 0.1643, 0.6863], ["O", 0.0118, 0.6279, 0.7909], ["O", 0.9005, 0.9138, 0.9133], ["P", 0.1396, 0.6043, 0.8028], ["O", 0.7969, 0.9111, 0.7889], ["O", 0.5672, 0.6576, 0.9276], ["O", 0.8016, 0.3783, 0.7797], ["O", 0.0126, 0.4514, 0.814], ["P", 0.6851, 0.4945, 0.9506], ["O", 0.5773, 0.3706, 0.7389], ["P", 0.4856, 0.4215, 0.7271], ["O", 0.7908, 0.164, 0.6194], ["O", 0.5749, 0.5419, 0.705], ["O", 0.6996, 0.0751, 0.7789], ["P", 0.7508, 0.9449, 0.7098], ["O", 0.6564, 0.8507, 0.964], ["P", 0.869, 0.6287, 0.8469], ["O", 0.332, 0.3655, 0.923], ["O", 0.6894, 0.4857, 0.9189], ["O", 0.6687, 0.6603, 0.6613], ["O", 0.5717, 0.8638, 0.8127], ["O", 0.1315, 0.7459, 0.7059], ["P", 0.6387, 0.4406, 0.8874], ["O", 0.0118, 0.675, 0.9177], ["O", 0.9813, 0.9674, 0.9639], ["O", 0.5243, 0.227, 0.794], ["O", 0.5525, 0.0011, 0.8533], ["O", 0.1117, 0.1443, 0.9277], ["O", 0.2543, 0.3713, 0.8723], ["O", 0.346, 0.9719, 0.7897], ["O", 0.1804, 0.3311, 0.9633], ["O", 0.66, 0.2976, 0.617], ["Y", 0.6105, 0.1943, 0.7539], ["P", 0.2364, 0.2585, 0.9448], ["O", 0.8018, 0.6631, 0.6188], ["O", 0.3394, 0.7115, 0.6995], ["O", 0.1827, 0.6826, 0.6604], ["O", 0.8473, 0.9026, 0.697], ["O", 0.8312, 0.7468, 0.7556], ["P", 0.8928, 0.4765, 0.8008], ["O", 0.8052, 0.6294, 0.9616], ["O", 0.2285, 0.8587, 0.8674], ["O", 0.5923, 0.837, 0.6971], ["O", 0.8405, 0.3372, 0.9183], ["O", 0.1834, 0.0348, 0.6986], ["P", 0.7121, 0.9817, 0.7991], ["P", 0.1709, 0.646, 0.6939], ["O", 0.5468, 0.4604, 0.9635], ["O", 0.1021, 0.7648, 0.9663], ["P", 0.6898, 0.554, 0.6831], ["P", 0.4673, 0.8546, 0.7072], ["O", 0.3075, 0.1936, 0.9616], ["P", 0.3409, 0.3366, 0.889], ["O", 0.9972, 0.6297, 0.8601], ["O", 0.189, 0.3099, 0.6192], ["O", 0.1371, 0.878, 0.7552], ["O", 0.2719, 0.8151, 0.9288], ["O", 0.4477, 0.9699, 0.9644], ["O", 0.7551, 0.567, 0.8712], ["P", 0.5335, 0.1197, 0.6825], ["O", 0.5073, 0.4559, 0.8849], ["O", 0.881, 0.7521, 0.8341], ["O", 0.1741, 0.8018, 0.6184], ["O", 0.9758, 0.0022, 0.7487], ["O", 0.3328, 0.1973, 0.8894], ["O", 0.2002, 0.7033, 0.8281], ["O", 0.4001, 0.6666, 0.9633], ["O", 0.6468, 0.4213, 0.669], ["O", 0.9752, 0.4633, 0.9628], ["O", 0.5079, 0.8512, 0.9261], ["P", 0.5355, 0.7459, 0.9449], ["O", 0.3469, 0.1202, 0.8328], ["O", 0.2596, 0.1175, 0.783], ["O", 0.6183, 0.3035, 0.8794], ["O", 0.5359, 0.5302, 0.6185], ["O", 0.8106, 0.4953, 0.8256], ["P", 0.2697, 0.0011, 0.7633], ["O", 0.6437, 0.8304, 0.8633], ["P", 0.1686, 0.7058, 0.8616], ["Y", 0.9933, 0.8341, 0.7179], ["O", 0.5255, 0.0311, 0.6175], ["O", 0.7747, 0.0452, 0.8286], ["O", 0.2067, 0.6179, 0.8772], ["O", 0.2387, 0.6074, 0.783], ["O", 0.4593, 0.9563, 0.6834], ["P", 0.8394, 0.8855, 0.7586], ["O", 0.3795, 0.0822, 0.7421], ["O", 0.7162, 0.8839, 0.7411], ["O", 0.4113, 0.1407, 0.671], ["O", 0.2268, 0.2032, 0.6608], ["O", 0.6688, 0.7946, 0.6198], ["P", 0.1738, 0.6697, 0.6291], ["O", 0.4792, 0.9128, 0.7348], ["O", 0.3987, 0.4569, 0.7439], ["O", 0.0605, 0.0472, 0.6212], ["O", 0.7738, 0.0877, 0.7086], ["O", 0.8123, 0.2026, 0.9635], ["O", 0.1352, 0.9368, 0.9298], ["P", 0.6684, 0.6605, 0.6295], ["P", 0.3793, 0.1227, 0.803], ["P", 0.6565, 0.1651, 0.6271], ["O", 0.3237, 0.1772, 0.617], ["P", 0.4292, 0.9303, 0.9338], ["O", 0.8325, 0.6404, 0.6952], ["P", 0.628, 0.9252, 0.8449], ["P", 0.0147, 0.9781, 0.9327], ["O", 0.3043, 0.6668, 0.6185], ["P", 0.1173, 0.7853, 0.9347], ["P", 0.1973, 0.1818, 0.6289]]}, "structure_after_r2scan": {"lattice_angstrom": [[9.567, 5.524, 0.0], [-9.567, 5.524, 0.0], [0.0, 0.0, 48.256]], "sites_fractional": [["Ga", 0.0038, 0.5046, 0.5818], ["Ga", 0.1677, 0.833, 0.5798], ["Ga", 0.0063, 0.0051, 0.5828], ["Ga", 0.1693, 0.333, 0.5815], ["Ga", 0.3318, 0.6681, 0.5816], ["Ga", 0.3354, 0.1684, 0.5793], ["Ga", 0.5035, 0.5033, 0.581], ["Ga", 0.6681, 0.8312, 0.5818], ["Ga", 0.501, 0.0017, 0.5801], ["Ga", 0.6673, 0.3334, 0.5798], ["Ga", 0.8328, 0.6678, 0.5807], ["Ga", 0.8298, 0.1675, 0.5826], ["N", 0.1678, 0.667, 0.5662], ["N", 0.3343, 0.0008, 0.5676], ["N", 0.1678, 0.168, 0.5666], ["N", 0.3344, 0.5019, 0.569], ["N", 0.5017, 0.8336, 0.569], ["N", 0.5019, 0.3363, 0.5678], ["N", 0.668, 0.6682, 0.5663], ["N", 0.8361, 0.0023, 0.5703], ["N", 0.6678, 0.167, 0.5663], ["N", 0.8358, 0.5015, 0.5686], ["N", 0.0007, 0.8364, 0.5689], ["N", 0.0004, 0.3337, 0.57], ["Ga", 0.1668, 0.6664, 0.527], ["Ga", 0.3335, 0.0, 0.5273], ["Ga", 0.1663, 0.1667, 0.5271], ["Ga", 0.3335, 0.5003, 0.5281], ["Ga", 0.5003, 0.833, 0.5281], ["Ga", 0.5004, 0.3342, 0.5274], ["Ga", 0.6668, 0.6669, 0.527], ["Ga", 0.8339, 0.0005, 0.5287], ["Ga", 0.6671, 0.1666, 0.5269], ["Ga", 0.8341, 0.5005, 0.5278], ["Ga", 0.9999, 0.8341, 0.528], ["Ga", 0.9999, 0.3333, 0.5285], ["N", 0.0, 0.5, 0.5143], ["N", 0.1667, 0.8333, 0.5143], ["N", 0.0, 0.0, 0.5143], ["N", 0.1667, 0.3333, 0.5143], ["N", 0.3333, 0.6667, 0.5143], ["N", 0.3333, 0.1667, 0.5143], ["N", 0.5, 0.5, 0.5143], ["N", 0.6667, 0.8333, 0.5143], ["N", 0.5, 0.0, 0.5143], ["N", 0.6667, 0.3333, 0.5143], ["N", 0.8333, 0.6667, 0.5143], ["N", 0.8333, 0.1667, 0.5143], ["Ga", 0.0, 0.5, 0.4738], ["Ga", 0.1667, 0.8333, 0.4738], ["Ga", 0.0, 0.0, 0.4738], ["Ga", 0.1667, 0.3333, 0.4738], ["Ga", 0.3333, 0.6667, 0.4738], ["Ga", 0.3333, 0.1667, 0.4738], ["Ga", 0.5, 0.5, 0.4738], ["Ga", 0.6667, 0.8333, 0.4738], ["Ga", 0.5, 0.0, 0.4738], ["Ga", 0.6667, 0.3333, 0.4738], ["Ga", 0.8333, 0.6667, 0.4738], ["Ga", 0.8333, 0.1667, 0.4738], ["N", 0.1667, 0.6667, 0.4605], ["N", 0.3333, 1.0, 0.4605], ["N", 0.1667, 0.1667, 0.4605], ["N", 0.3333, 0.5, 0.4605], ["N", 0.5, 0.8333, 0.4605], ["N", 0.5, 0.3333, 0.4605], ["N", 0.6667, 0.6667, 0.4605], ["N", 0.8333, 1.0, 0.4605], ["N", 0.6667, 0.1667, 0.4605], ["N", 0.8333, 0.5, 0.4605], ["N", 0.0, 0.8333, 0.4605], ["N", 1.0, 0.3333, 0.4605], ["Ga", 0.1667, 0.6667, 0.42], ["Ga", 0.3333, 1.0, 0.42], ["Ga", 0.1667, 0.1667, 0.42], ["Ga", 0.3333, 0.5, 0.42], ["Ga", 0.5, 0.8333, 0.42], ["Ga", 0.5, 0.3333, 0.42], ["Ga", 0.6667, 0.6667, 0.42], ["Ga", 0.8333, 1.0, 0.42], ["Ga", 0.6667, 0.1667, 0.42], ["Ga", 0.8333, 0.5, 0.42], ["Ga", 0.0, 0.8333, 0.42], ["Ga", 1.0, 0.3333, 0.42], ["N", 0.0, 0.5, 0.4067], ["N", 0.1667, 0.8333, 0.4067], ["N", 0.0, 0.0, 0.4067], ["N", 0.1667, 0.3333, 0.4067], ["N", 0.3333, 0.6667, 0.4067], ["N", 0.3333, 0.1667, 0.4067], ["N", 0.5, 0.5, 0.4067], ["N", 0.6667, 0.8333, 0.4067], ["N", 0.5, 0.0, 0.4067], ["N", 0.6667, 0.3333, 0.4067], ["N", 0.8333, 0.6667, 0.4067], ["N", 0.8333, 0.1667, 0.4067], ["Ga", 0.0, 0.5, 0.3661], ["Ga", 0.1667, 0.8333, 0.3661], ["Ga", 0.0, 0.0, 0.3661], ["Ga", 0.1667, 0.3333, 0.3661], ["Ga", 0.3333, 0.6667, 0.3661], ["Ga", 0.3333, 0.1667, 0.3661], ["Ga", 0.5, 0.5, 0.3661], ["Ga", 0.6667, 0.8333, 0.3661], ["Ga", 0.5, 0.0, 0.3661], ["Ga", 0.6667, 0.3333, 0.3661], ["Ga", 0.8333, 0.6667, 0.3661], ["Ga", 0.8333, 0.1667, 0.3661], ["N", 0.1667, 0.6667, 0.3529], ["N", 0.3333, 1.0, 0.3529], ["N", 0.1667, 0.1667, 0.3529], ["N", 0.3333, 0.5, 0.3529], ["N", 0.5, 0.8333, 0.3529], ["N", 0.5, 0.3333, 0.3529], ["N", 0.6667, 0.6667, 0.3529], ["N", 0.8333, 1.0, 0.3529], ["N", 0.6667, 0.1667, 0.3529], ["N", 0.8333, 0.5, 0.3529], ["N", 0.0, 0.8333, 0.3529], ["N", 1.0, 0.3333, 0.3529], ["H", 0.3333, 1.0, 0.3317], ["H", 0.1667, 0.1667, 0.3317], ["H", 0.3333, 0.5, 0.3317], ["H", 0.5, 0.8333, 0.3317], ["H", 0.6667, 0.6667, 0.3317], ["H", 0.6667, 0.1667, 0.3317], ["H", 0.8333, 0.5, 0.3317], ["H", 0.0, 0.8333, 0.3317], ["H", 1.0, 0.3333, 0.3317], ["Ga", 0.0012, 0.5002, 0.0001], ["Ga", 0.1638, 0.8297, 0.0011], ["Ga", 0.9979, 0.9975, 0.0011], ["Ga", 0.1655, 0.3323, 0.002], ["Ga", 0.3423, 0.6678, 0.9992], ["Ga", 0.3279, 0.1683, 0.9995], ["Ga", 0.504, 0.4985, 0.0001], ["Ga", 0.6661, 0.8365, 0.0008], ["Ga", 0.4947, 0.9965, 0.0003], ["Ga", 0.6676, 0.3331, 0.0017], ["Ga", 0.8345, 0.6672, 0.9997], ["Ga", 0.8322, 0.1694, 0.0], ["N", 0.1718, 0.6638, 0.0126], ["N", 0.3284, 0.0013, 0.0126], ["N", 0.1631, 0.1642, 0.0142], ["N", 0.3371, 0.4981, 0.013], ["N", 0.4993, 0.8356, 0.0145], ["N", 0.4986, 0.3289, 0.0136], ["N", 0.6672, 0.6682, 0.013], ["N", 0.8333, 0.0038, 0.0131], ["N", 0.6619, 0.164, 0.0132], ["N", 0.8347, 0.501, 0.0138], ["N", 0.997, 0.8307, 0.0141], ["N", 0.9997, 0.3333, 0.0139], ["Ga", 0.1678, 0.6658, 0.0534], ["Ga", 0.3326, 0.0006, 0.0535], ["Ga", 0.1663, 0.166, 0.0542], ["Ga", 0.3343, 0.5003, 0.0536], ["Ga", 0.4996, 0.8335, 0.0541], ["Ga", 0.4994, 0.3324, 0.0539], ["Ga", 0.6669, 0.667, 0.0535], ["Ga", 0.8334, 0.0009, 0.0536], ["Ga", 0.6658, 0.1659, 0.0538], ["Ga", 0.834, 0.5009, 0.054], ["Ga", 0.9991, 0.8326, 0.0541], ["Ga", 0.9998, 0.3333, 0.054], ["N", 0.0, 0.5, 0.0671], ["N", 0.1667, 0.8333, 0.0671], ["N", 0.0, 0.0, 0.0671], ["N", 0.1667, 0.3333, 0.0671], ["N", 0.3333, 0.6667, 0.0671], ["N", 0.3333, 0.1667, 0.0671], ["N", 0.5, 0.5, 0.0671], ["N", 0.6667, 0.8333, 0.0671], ["N", 0.5, 0.0, 0.0671], ["N", 0.6667, 0.3333, 0.0671], ["N", 0.8333, 0.6667, 0.0671], ["N", 0.8333, 0.1667, 0.0671], ["Ga", 0.0, 0.5, 0.1076], ["Ga", 0.1667, 0.8333, 0.1076], ["Ga", 0.0, 0.0, 0.1076], ["Ga", 0.1667, 0.3333, 0.1076], ["Ga", 0.3333, 0.6667, 0.1076], ["Ga", 0.3333, 0.1667, 0.1076], ["Ga", 0.5, 0.5, 0.1076], ["Ga", 0.6667, 0.8333, 0.1076], ["Ga", 0.5, 0.0, 0.1076], ["Ga", 0.6667, 0.3333, 0.1076], ["Ga", 0.8333, 0.6667, 0.1076], ["Ga", 0.8333, 0.1667, 0.1076], ["N", 0.1667, 0.6667, 0.1209], ["N", 0.3333, 1.0, 0.1209], ["N", 0.1667, 0.1667, 0.1209], ["N", 0.3333, 0.5, 0.1209], ["N", 0.5, 0.8333, 0.1209], ["N", 0.5, 0.3333, 0.1209], ["N", 0.6667, 0.6667, 0.1209], ["N", 0.8333, 1.0, 0.1209], ["N", 0.6667, 0.1667, 0.1209], ["N", 0.8333, 0.5, 0.1209], ["N", 0.0, 0.8333, 0.1209], ["N", 1.0, 0.3333, 0.1209], ["Ga", 0.1667, 0.6667, 0.1615], ["Ga", 0.3333, 1.0, 0.1615], ["Ga", 0.1667, 0.1667, 0.1615], ["Ga", 0.3333, 0.5, 0.1615], ["Ga", 0.5, 0.8333, 0.1615], ["Ga", 0.5, 0.3333, 0.1615], ["Ga", 0.6667, 0.6667, 0.1615], ["Ga", 0.8333, 1.0, 0.1615], ["Ga", 0.6667, 0.1667, 0.1615], ["Ga", 0.8333, 0.5, 0.1615], ["Ga", 0.0, 0.8333, 0.1615], ["Ga", 1.0, 0.3333, 0.1615], ["N", 0.0, 0.5, 0.1747], ["N", 0.1667, 0.8333, 0.1747], ["N", 0.0, 0.0, 0.1747], ["N", 0.1667, 0.3333, 0.1747], ["N", 0.3333, 0.6667, 0.1747], ["N", 0.3333, 0.1667, 0.1747], ["N", 0.5, 0.5, 0.1747], ["N", 0.6667, 0.8333, 0.1747], ["N", 0.5, 0.0, 0.1747], ["N", 0.6667, 0.3333, 0.1747], ["N", 0.8333, 0.6667, 0.1747], ["N", 0.8333, 0.1667, 0.1747], ["Ga", 0.0, 0.5, 0.2153], ["Ga", 0.1667, 0.8333, 0.2153], ["Ga", 0.0, 0.0, 0.2153], ["Ga", 0.1667, 0.3333, 0.2153], ["Ga", 0.3333, 0.6667, 0.2153], ["Ga", 0.3333, 0.1667, 0.2153], ["Ga", 0.5, 0.5, 0.2153], ["Ga", 0.6667, 0.8333, 0.2153], ["Ga", 0.5, 0.0, 0.2153], ["Ga", 0.6667, 0.3333, 0.2153], ["Ga", 0.8333, 0.6667, 0.2153], ["Ga", 0.8333, 0.1667, 0.2153], ["N", 0.1667, 0.6667, 0.2285], ["N", 0.3333, 1.0, 0.2285], ["N", 0.1667, 0.1667, 0.2285], ["N", 0.3333, 0.5, 0.2285], ["N", 0.5, 0.8333, 0.2285], ["N", 0.5, 0.3333, 0.2285], ["N", 0.6667, 0.6667, 0.2285], ["N", 0.8333, 1.0, 0.2285], ["N", 0.6667, 0.1667, 0.2285], ["N", 0.8333, 0.5, 0.2285], ["N", 0.0, 0.8333, 0.2285], ["N", 1.0, 0.3333, 0.2285], ["H", 0.3333, 1.0, 0.2497], ["H", 0.1667, 0.1667, 0.2497], ["H", 0.3333, 0.5, 0.2497], ["H", 0.5, 0.8333, 0.2497], ["H", 0.6667, 0.6667, 0.2497], ["H", 0.6667, 0.1667, 0.2497], ["H", 0.8333, 0.5, 0.2497], ["H", 0.0, 0.8333, 0.2497], ["H", 1.0, 0.3333, 0.2497], ["O", 0.0869, 0.4907, 0.6929], ["Y", 0.4016, 0.0797, 0.8705], ["O", 0.6004, 0.1977, 0.7099], ["O", 0.0363, 0.5438, 0.6193], ["O", 0.7029, 0.3668, 0.9614], ["O", 0.4653, 0.0509, 0.9137], ["O", 0.6372, 0.1704, 0.66], ["P", 0.8511, 0.3406, 0.9477], ["O", 0.3478, 0.2914, 0.7038], ["P", 0.2837, 0.1586, 0.6872], ["O", 0.0043, 0.6639, 0.7929], ["O", 0.894, 0.9088, 0.9137], ["P", 0.1275, 0.6291, 0.8033], ["O", 0.8209, 0.9806, 0.7851], ["O", 0.5668, 0.6617, 0.9279], ["O", 0.7866, 0.4237, 0.7796], ["O", 0.9945, 0.475, 0.813], ["P", 0.6786, 0.4943, 0.9506], ["O", 0.5466, 0.3899, 0.7393], ["P", 0.4535, 0.4318, 0.7247], ["O", 0.7853, 0.1654, 0.6203], ["O", 0.5474, 0.541, 0.7013], ["O", 0.7014, 0.1235, 0.776], ["P", 0.7424, 0.9479, 0.7043], ["O", 0.6523, 0.8559, 0.964], ["P", 0.8658, 0.6526, 0.8499], ["O", 0.3231, 0.371, 0.9244], ["O", 0.6771, 0.4802, 0.9192], ["O", 0.6746, 0.6667, 0.6609], ["O", 0.5799, 0.9004, 0.807], ["O", 0.112, 0.7306, 0.7077], ["P", 0.6285, 0.4493, 0.8871], ["O", 0.0062, 0.6745, 0.9186], ["O", 0.9776, 0.9673, 0.964], ["O", 0.504, 0.2441, 0.7965], ["O", 0.5307, 0.0217, 0.8469], ["O", 0.1052, 0.1431, 0.9276], ["O", 0.2427, 0.3822, 0.8745], ["O", 0.3323, 0.9849, 0.7915], ["O", 0.1649, 0.3231, 0.964], ["O", 0.6569, 0.2998, 0.6172], ["Y", 0.6006, 0.24, 0.756], ["P", 0.2277, 0.2582, 0.9451], ["O", 0.8025, 0.6654, 0.6182], ["O", 0.3252, 0.7074, 0.6971], ["O", 0.1701, 0.7002, 0.6602], ["O", 0.8336, 0.8897, 0.696], ["O", 0.8238, 0.7877, 0.7553], ["P", 0.8813, 0.5126, 0.8013], ["O", 0.7993, 0.6294, 0.9615], ["O", 0.2128, 0.8672, 0.87], ["O", 0.5772, 0.825, 0.6985], ["O", 0.8369, 0.3384, 0.918], ["O", 0.1739, 0.0256, 0.6985], ["P", 0.7187, 0.0301, 0.7955], ["P", 0.1573, 0.642, 0.6928], ["O", 0.541, 0.461, 0.9638], ["O", 0.0992, 0.7669, 0.9665], ["P", 0.6757, 0.552, 0.6838], ["P", 0.4524, 0.8448, 0.708], ["O", 0.3012, 0.1948, 0.9617], ["P", 0.3317, 0.3464, 0.89], ["O", 0.986, 0.6343, 0.8619], ["O", 0.1863, 0.3076, 0.6193], ["O", 0.1315, 0.8861, 0.7552], ["O", 0.2681, 0.8163, 0.9291], ["O", 0.4476, 0.9769, 0.9634], ["O", 0.745, 0.5826, 0.873], ["P", 0.5307, 0.121, 0.6849], ["O", 0.4972, 0.4653, 0.8859], ["O", 0.8921, 0.7872, 0.8405], ["O", 0.17, 0.8087, 0.6172], ["O", 0.9929, 0.0344, 0.7443], ["O", 0.3242, 0.2074, 0.8903], ["O", 0.1908, 0.7173, 0.8299], ["O", 0.3976, 0.6689, 0.9632], ["O", 0.6377, 0.4223, 0.6689], ["O", 0.9723, 0.4641, 0.9626], ["O", 0.5037, 0.8525, 0.9257], ["P", 0.5329, 0.7496, 0.9447], ["O", 0.3182, 0.1287, 0.8335], ["O", 0.2438, 0.1265, 0.7825], ["O", 0.6085, 0.3147, 0.8775], ["O", 0.5367, 0.5333, 0.6185], ["O", 0.7999, 0.5292, 0.8265], ["P", 0.2614, 0.0106, 0.7639], ["O", 0.6354, 0.8653, 0.8589], ["P", 0.1581, 0.7154, 0.8632], ["Y", 0.9816, 0.832, 0.7188], ["O", 0.5216, 0.0334, 0.6179], ["O", 0.7678, 0.0877, 0.8259], ["O", 0.201, 0.6308, 0.8786], ["O", 0.2238, 0.6331, 0.7828], ["O", 0.4568, 0.9586, 0.685], ["P", 0.8517, 0.9352, 0.7553], ["O", 0.3752, 0.0921, 0.7434], ["O", 0.7348, 0.9456, 0.7378], ["O", 0.4078, 0.1437, 0.6735], ["O", 0.2154, 0.1932, 0.6609], ["O", 0.6698, 0.7969, 0.6194], ["P", 0.1687, 0.6781, 0.6293], ["O", 0.4522, 0.8912, 0.7361], ["O", 0.3638, 0.4734, 0.7383], ["O", 0.0554, 0.045, 0.6206], ["O", 0.761, 0.0788, 0.693], ["O", 0.8108, 0.2038, 0.9632], ["O", 0.1316, 0.9379, 0.9298], ["P", 0.6701, 0.6635, 0.6294], ["P", 0.3584, 0.1342, 0.8041], ["P", 0.6513, 0.1673, 0.6283], ["O", 0.319, 0.1741, 0.6172], ["P", 0.4257, 0.9332, 0.9328], ["O", 0.81, 0.6305, 0.6992], ["P", 0.6194, 0.9574, 0.8398], ["P", 0.0096, 0.977, 0.9327], ["O", 0.2997, 0.6735, 0.6192], ["P", 0.1139, 0.7866, 0.9348], ["P", 0.1922, 0.1782, 0.6291]]}, "definitions": "The barrier for holes is the channel's valence edge less the insulator's, and that for electrons is the insulator's conduction edge less the channel's. By our own rule, the glass's valence edge passes over one filled level for every 20 anions, which in oxides usually puts it 0.2 to 0.7 eV under the highest, and with nitrogen can put it further. Its conduction edge passes over up to as many empty levels that are spread over fewer than ten atoms.", "run_times": ["r²SCAN and HSE06 on the channel's crystal (4 atoms): 11 s on 16 vCPUs (Intel Xeon).", "melt, quench and vibrations of the glass with PET-MAD, 6 runs (109 atoms): 833 to 933 s each on 4 vCPUs (Intel Xeon).", "r²SCAN relaxation of the glass in the DFT code, 6 runs (109 atoms): 561 to 1,799 s each on 16 vCPUs (AMD EPYC, Intel Xeon).", "levels of the glass in the DFT code, once with HSE06 and twice with dielectric-dependent PBE0, 6 runs (109 atoms): 258 to 382 s each on 16 vCPUs (AMD EPYC, Intel Xeon).", "melt and quench of the insulator on the channel with PET-MAD, 10 runs (286 atoms): 1,004 to 1,960 s each on 16 vCPUs (AMD EPYC, Intel Xeon).", "r²SCAN relaxation of the stack in the DFT code, 10 runs (376 atoms): 551 to 1,233 s each on 16 vCPUs (AMD EPYC, Intel Xeon)."]}